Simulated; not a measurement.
{"material": "amorphous LaAlO₃", "defect": "F in place of O", "method": "These results are calculated by density functional theory, in the hybrid HSE06 unless a key names another functional. The film is modelled by 6 periodic cells, with no surface, which were chosen from 8 for a low energy and a wide gap. First the learned potential PET-MAD-S 1.6 quenched them from the melt at about 60 K/ps, with springs to keep hot anions from pairing. r²SCAN then aged each by keeping whichever of over 100 local disturbances lowered it, and r²SCAN+rVV10 relaxed it to zero stress. Plain r²SCAN then relaxed its atoms once more. Each site is a random O atom of a cell. The film only relaxes about the defect, and isn't melted or annealed with it, so an impurity that was there during growth may be bonded otherwise. Our plane-wave PAW DFT code relaxed each charge at fixed volume and spin, first in r²SCAN (500 eV) from distorted starts and from the neighbouring charges' structures, and then in HSE06 (450 eV) from the best of those, at the k-point (¼, ¼, ¼), with Γ too for the band edges. Spin–orbit coupling and zero-point motion are left out. Charged cells have Kumagai and Oba's correction, and vertical levels that of Gake et al., both in our own code, with the film's dielectric constants from perturbation theory in r²SCAN, at Γ in one to three of its cells.", "known_error": "In our tests, mostly on vacancies, H and main-group guests in oxides and nitrides, a site's thermodynamic level in HSE06 moved by 0.05 eV in VASP at the same structures (root mean square), by 0.2 in a cell four times as large, and by 0.2 with 60% more starts, which moved a mean of six sites by 0.1. Most hardly moved, and a few by 1 eV or more. Those starts moved HSE06's vertical levels by 0.4 eV, and formation energies in both HSE06 and r²SCAN by 0.2, apart from two sites in Si₃N₄. Where we compared them, HSE06's gaps of such cells lay from about 1.5 eV under measured ones (SiO₂ and AlN) to about 1 over (Nb₂O₅), so whether a level near an edge is in a real film's gap isn't settled.", "check_against_measurements": "In HSE06, eleven vertical levels in amorphous oxides were 0.9 eV from measured absorption, photoemission and detrapping energies (root mean square), which misses our bar of 0.6, though an absorption also has the attraction that these leave out. The error in a change was 1.2 eV, against 2.1 for predicting none. HSE06's thermodynamic levels in two silicate glasses failed against redox potentials in melts: under 80% of pairs were in order, and changes were worse than predicting none. A melt compensates each charge and these cells don't, and the errors follow the defect's charge, by about 1 eV for each unit.", "definitions": "A level is the Fermi level at which two relaxed charges are equal in energy, whatever barrier lies between them. A vertical level keeps the atoms of its first charge, and has no attraction between electron and hole. Each method's edges are its own highest filled and lowest empty levels of the same cell with nothing added. They can be tail states, and they and the film's own traps can lie on the miscoordinated atoms that a fast quench leaves. U is the level at which a charge gains an electron less that at which it loses one. It is given only at sites where every carrier is on or beside the defect, so its mean needn't be the difference of the mean levels. A carrier counts as spread if under about half of it lies in a sphere of 15 atoms' volume. So small a cell can't hold a shallow, hydrogen-like state. A state with no unpaired electron is spin-restricted. Each method has its own state of each charge, which is the lowest that it found, except that one with a spread carrier has to be 0.7 eV lower to count, and one with a carrier trapped elsewhere 0.5 eV. Charges that weren't tried can be lower, as the film itself can trap further carriers. A bond is any contact within 0.45 Å of the covalent radii's sum that no third atom bridges at over 80°. Formation energies have the Fermi level at the method's own valence edge, and exchange atoms with F₂ molecules and O₂ molecules. They leave out what the glass itself gained, where undoing the defect shows a gain. An atom's spin or share is that in its Voronoi cell.", "charges_tried": ["+1", "0", "−1"], "site": "1 of 6", "place_angstrom": [10.76, 9.21, 8.68], "bonds_of_the_O_that_was_there_in_r2scan": "Al at 1.72, Al at 1.75, La at 2.60 Å", "the_host_cells_atoms_by_number_of_bonds_in_r2scan": {"Al": {"4": 18, "5": 3}, "La": {"6": 6, "7": 9, "8": 5, "9": 1}, "O": {"3": 19, "4": 42, "5": 2}}, "structure_before_relaxing_made_from_the_r2scan_host": {"lattice_angstrom": [[11.308, -0.097, 0.206], [-0.097, 11.416, 0.007], [0.204, 0.007, 11.607]], "positions_angstrom": {"Al1": [1.47, 2.74, 6.25], "Al2": [2.61, 8.55, 4.9], "Al3": [5.11, 5.37, 9.05], "Al4": [10.72, 0.56, 5.37], "Al5": [3.9, 3.0, 1.41], "Al6": [9.84, 9.94, 7.42], "Al7": [2.59, 4.5, 3.79], "Al8": [10.85, 7.65, 5.43], "Al9": [9.4, 4.23, 0.49], "Al10": [3.88, 0.74, 11.05], "Al11": [4.68, 2.21, 4.29], "Al12": [1.26, 10.45, 0.66], "Al13": [3.54, 9.13, 10.35], "Al14": [1.08, 6.88, 10.67], "Al15": [7.06, 7.38, 7.76], "Al16": [10.46, 9.15, 10.4], "Al17": [0.74, 9.8, 3.15], "Al18": [0.61, 4.41, 1.35], "Al19": [4.67, 7.02, 3.39], "Al20": [3.34, 0.16, 5.91], "Al21": [7.64, 9.97, 2.11], "La22": [6.93, 4.98, 2.39], "La23": [7.05, 3.17, 10.75], "La24": [7.0, 4.27, 6.32], "La25": [4.63, 10.68, 2.52], "La26": [1.61, 1.46, 2.86], "La27": [2.09, 5.69, 7.29], "La28": [3.55, 5.96, 0.56], "La29": [10.14, 7.19, 1.77], "La30": [7.06, 10.79, 10.01], "La31": [7.03, 7.64, 11.42], "La32": [4.37, 8.85, 7.37], "La33": [9.77, 5.81, 8.59], "La34": [1.37, 3.31, 9.9], "La35": [1.24, 11.2, 8.58], "La36": [10.24, 0.76, 11.65], "La37": [6.98, 11.3, 6.13], "La38": [7.73, 7.98, 4.71], "La39": [4.73, 2.14, 8.08], "La40": [10.33, 4.53, 4.85], "La41": [9.42, 1.89, 8.11], "La42": [8.16, 1.67, 3.16], "O43": [8.83, -0.09, 1.9], "O44": [5.46, 1.11, 10.31], "O45": [1.05, 4.07, 3.05], "O46": [3.28, 5.95, 3.18], "O47": [8.37, 1.33, 10.23], "O48": [6.22, 4.05, 8.69], "O49": [2.42, 3.74, 0.78], "O50": [3.03, 7.37, 6.08], "O51": [0.83, 0.72, 0.96], "O52": [9.27, 3.98, 6.99], "O53": [4.03, 8.61, 3.82], "O54": [9.3, 4.18, 10.26], "O55": [8.14, 8.28, 2.21], "O56": [8.94, 9.78, 10.97], "O57": [5.25, 9.03, 9.96], "O58": [11.01, 3.25, 0.4], "O59": [0.01, 11.2, 3.86], "O60": [0.2, 9.25, 1.59], "O61": [5.29, 3.91, 0.98], "O62": [2.28, 4.11, 5.46], "O63": [8.03, 6.43, 6.65], "O64": [5.95, 1.5, 3.35], "O65": [5.06, 2.96, 5.77], "O66": [0.86, 5.82, 9.3], "O67": [6.89, 10.2, 3.76], "O68": [5.47, 5.98, 10.64], "O69": [3.55, 4.52, 8.88], "O70": [0.3, 2.2, 5.05], "O71": [9.04, 0.99, 5.26], "O72": [10.21, 4.85, 2.09], "O73": [9.87, 6.86, 4.19], "O74": [2.8, 9.53, 8.83], "O75": [7.05, 1.78, 7.45], "O76": [2.47, 1.4, 6.81], "O77": [3.68, 3.2, 3.19], "O78": [5.31, 6.98, 1.72], "O79": [2.21, 10.49, 2.44], "O80": [11.23, 1.38, 9.61], "O81": [0.78, 3.56, 7.61], "O82": [0.45, 10.33, 10.75], "O83": [5.43, 6.63, 7.86], "O84": [3.59, 0.8, 4.32], "O85": [8.13, 3.95, 4.2], "O86": [8.21, 5.77, 0.66], "O87": [6.28, 10.05, 0.96], "O88": [6.06, 6.34, 4.24], "O89": [0.99, 5.96, 0.57], "O90": [4.71, 11.34, 6.86], "O91": [3.79, 1.29, 1.13], "O92": [8.23, 3.04, 1.16], "O93": [2.86, 1.42, 9.79], "O94": [11.26, 6.31, 6.47], "O95": [3.17, 10.48, 11.45], "O96": [10.81, 7.54, 10.97], "O97": [0.94, 8.45, 4.29], "O98": [9.76, 8.92, 5.99], "O99": [7.98, 7.35, 9.24], "O100": [2.65, 7.69, 10.85], "O101": [6.69, 8.86, 6.8], "O102": [10.95, -0.05, 6.99], "O103": [2.56, 10.01, 5.87], "O104": [8.41, 10.8, 7.94], "F105": [10.76, 9.21, 8.68]}}, "gap_in_hse06_ev": 5.22, "gap_in_r2scan_ev": 4.06, "levels": [{"charges": "+1/0", "above_valence_edge_in_hse06_ev": 4.5, "below_conduction_edge_in_hse06_ev": 0.72, "above_valence_edge_in_r2scan_ev": 3.66, "notes_on_hse06": ["Here a carrier lies mainly on the film's atoms beyond the defect's first neighbours at charge 0, in a trap that the film has anyway or that the defect made."]}, {"charges": "0/−1", "above_valence_edge_in_hse06_ev": 4.31, "below_conduction_edge_in_hse06_ev": 0.91, "above_valence_edge_in_r2scan_ev": 3.58, "notes_on_hse06": ["Here a carrier lies mainly on the film's atoms beyond the defect's first neighbours at charge 0 and −1, in a trap that the film has anyway or that the defect made."]}, {"charges": "+1/−1", "above_valence_edge_in_hse06_ev": 4.4, "below_conduction_edge_in_hse06_ev": 0.81, "above_valence_edge_in_r2scan_ev": 3.62, "notes_on_hse06": ["Here a carrier lies mainly on the film's atoms beyond the defect's first neighbours at charge −1, in a trap that the film has anyway or that the defect made."]}], "states_in_hse06": [{"charge": "+1", "unpaired_electrons": 0, "lowest_of_the_charges_tried_at_fermi_levels": "below 4.40 eV", "formation_energy_in_hse06_ev": -3.18, "formation_energy_in_r2scan_ev": -2.35, "correction_included_in_hse06_ev": 0.12, "bonds_of_the_added_F": "Al at 1.78, Al at 1.84, La at 2.89 Å", "unpaired_electrons_tried_in_either_method": [0], "starts": {"HSE06": 1, "r²SCAN": 7}, "largest_force_ev_per_angstrom": 0.02, "relaxed_positions_of_atoms_that_moved_over_0.15_angstrom": {"Al16": [10.37, 9.17, 10.6], "La35": [1.29, 11.35, 8.67], "La36": [10.21, 1.0, 11.69], "O56": [8.78, 9.61, 11.0], "O82": [0.31, 10.42, 10.74], "O95": [3.04, 10.55, 11.36], "F105": [10.58, 9.19, 8.77]}}, {"charge": "0", "unpaired_electrons": 1, "carriers": "some trapped elsewhere in the film", "formation_energy_in_hse06_ev": 1.32, "formation_energy_in_r2scan_ev": 1.31, "bonds_of_the_added_F": "Al at 1.79, Al at 1.85, La at 2.89 Å", "atoms_with_most_spin": [{"atom": "La42", "spin": 0.22, "from_the_added_atom_angstrom": 7.2, "bonds": "O at 2.26, O at 2.28, O at 2.42, O at 2.52, O at 2.53, O at 3.05 Å"}, {"atom": "La26", "spin": 0.18, "from_the_added_atom_angstrom": 7.1, "bonds": "O at 2.20, O at 2.45, O at 2.58, O at 2.62, O at 2.65, O at 2.67, O at 2.79, O at 2.90 Å"}, {"atom": "La40", "spin": 0.11, "from_the_added_atom_angstrom": 6.3, "bonds": "O at 2.34, O at 2.52, O at 2.53, O at 2.60, O at 2.64, O at 2.75, O at 2.78 Å"}], "other_minima": [{"uncorrected_energy_over_this_in_hse06_ev": 0.54, "unpaired_electrons": 1}, {"uncorrected_energy_over_this_in_hse06_ev": 0.6, "unpaired_electrons": 1}], "unpaired_electrons_tried_in_either_method": [1], "starts": {"HSE06": 3, "r²SCAN": 13}, "largest_force_ev_per_angstrom": 0.023, "relaxed_positions_of_atoms_that_moved_over_0.15_angstrom": {"Al16": [10.37, 9.16, 10.61], "La35": [1.29, 11.35, 8.69], "La36": [10.25, 1.08, 11.76], "La40": [10.33, 4.4, 4.68], "O43": [8.75, -0.1, 1.76], "O56": [8.75, 9.52, 10.99], "O58": [11.01, 3.39, 0.33], "O71": [9.06, 0.86, 5.36], "O82": [0.31, 10.41, 10.74], "O95": [3.06, 10.53, 11.35], "F105": [10.59, 9.18, 8.77]}}, {"charge": "−1", "unpaired_electrons": 0, "carriers": "some trapped elsewhere in the film", "lowest_of_the_charges_tried_at_fermi_levels": "above 4.40 eV", "formation_energy_in_hse06_ev": 5.63, "formation_energy_in_r2scan_ev": 4.89, "correction_included_in_hse06_ev": 0.14, "bonds_of_the_added_F": "Al at 1.82, La at 2.81 Å", "shortest_new_or_shortened_unbridged_contacts_between_the_films_cations": ["Al6–Al16 at 2.72 Å"], "trapped_pairs": [{"what": "a pair of electrons", "mainly_on": [{"atom": "Al6", "share": 0.3, "from_the_added_atom_angstrom": 2.9, "bonds": "O at 1.79, O at 1.79, O at 1.85, Al at 2.72 Å"}, {"atom": "Al16", "share": 0.28, "from_the_added_atom_angstrom": 3.8, "bonds": "O at 1.76, O at 1.77, O at 1.82, Al at 2.72 Å"}]}], "other_minima": [{"uncorrected_energy_over_this_in_hse06_ev": 0.8, "unpaired_electrons": 0, "carriers": "on or beside the defect"}, {"uncorrected_energy_over_this_in_hse06_ev": 0.82, "unpaired_electrons": 2}], "unpaired_electrons_tried_in_either_method": [0, 2], "starts": {"HSE06": 3, "r²SCAN": 21}, "largest_force_ev_per_angstrom": 0.006, "relaxed_positions_of_atoms_that_moved_over_0.15_angstrom": {"Al6": [9.85, 9.83, 7.69], "Al8": [11.0, 7.69, 5.68], "Al16": [10.33, 9.2, 10.29], "La36": [10.23, 0.94, 11.68], "O50": [3.24, 7.27, 5.96], "O56": [8.77, 9.6, 11.02], "O73": [9.98, 6.97, 4.25], "O94": [11.16, 6.01, 6.38], "O98": [9.71, 8.84, 6.21], "O103": [2.77, 9.95, 5.78], "F105": [12.09, 8.17, 7.06]}}]}